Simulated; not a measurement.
{"material": "amorphous Zr₀.₉Er₀.₁O₁.₆₇N₀.₁₉ on GaN", "family": "amorphous insulators on GaN and silicon carbide", "design": {"channel": "GaN", "host": "Zr", "guest": "Er", "share": 0.1, "nitrogen": 0.1}, "what": "one cell of amorphous Zr₀.₉Er₀.₁O₁.₆₇N₀.₁₉", "formula": "Er4Zr31N6O59", "method": "Quenched from the melt with the learned potential PET-MAD, which also gave the vibrations, and relaxed with its cell in r²SCAN (our DFT code). The gap with vibrations is from one snapshot, so its difference from the gap at rest is noisy. A gap is at Γ. It passes over one filled level for every 20 anions, and up to as many empty ones that are spread over fewer than ten atoms. The optical permittivity is from r²SCAN in VASP.", "check_against_measurements": {"summary": "Barriers for holes were compared with 18 photoemission values from three groups, mostly of simple oxides on GaN. A change of insulator within one group's values was 0.63 eV off, against 1.03 eV for predicting no change, but among the metal oxides alone it was hardly better than predicting no change. Barriers for electrons failed the same check (1.6 eV off, no better than no change), and oxynitrides, the interface's own dipole and the other properties are unchecked.", "properties": {"barrier for holes": {"bar": "missed, with an error in a change of 0.63 eV, where 0.5 was allowed and predicting no change gives 1.03", "least_change_taken_as_resolved": "0.65 eV"}}, "failed": {"barrier for electrons": "an error in a change of 1.63 eV, against a bar of 0.50 and 1.60 for predicting no change"}}, "known_limit": "Against 12 measured cases on GaN and SiC, ten of this method's conduction edges were within about 0.8 eV, as often high as low. MgO's was about 3 eV too low, and that of an oxide of Al and Ti 1.5 eV too high. So a change in the barrier for electrons between insulators was no better than predicting none. Where our DFT code holds a lanthanide's 4f shell in the core, it uses pslibrary's PAW files with an added f projector. That projector was set by agreement with VASP, so a repeat in VASP isn't wholly independent.", "caveats": ["The learned potential treated Er as Y. DFT has Er with its 4f shell in the core, so the edges leave out any 4f levels.", "By our own rule, a cell is partly crystallised if its cations' strongest Bragg peak is over half a perfect crystal's. Glassy ones have 0.15 to 0.4 of it, and some lie between.", "The hybrid's gaps of these glasses can miss those of real films by about 2 eV either way. Silica's is 9.9 eV against a measured 8.9 (Afanas'ev and Stesmans, 2000), and MgO's barriers on GaN are 2.3 eV for holes and 0.1 for electrons, against a measured 1.2 and 2.8 (Supardan and colleagues, 2019)."], "quench_ps": 13.8, "partly_crystallised": false, "density_g_cm3": 5.709, "optical_permittivity_zz": 4.704, "gap_ev": {"r2scan": 3.541, "hse06": 4.467, "dielectric_dependent_pbe0": 4.903, "dielectric_dependent_pbe0_with_vibrations": 4.614}, "cations": {"Er": {"anions_around": 6.5, "median_bond_angstrom": 2.264}, "Zr": {"anions_around": 6.29, "median_bond_angstrom": 2.131}}, "largest_force_left_ev_angstrom": 0.047, "structure_from_learned_potential": {"lattice_angstrom": [[10.987, 0.0, 0.0], [0.0, 10.987, 0.0], [0.0, 0.0, 10.987]], "sites_fractional": [["Er", 0.257, 0.0849, 0.493], ["O", 0.7671, 0.7252, 0.482], ["O", 0.5431, 0.734, 0.3117], ["O", 0.6584, 0.1651, 0.496], ["Zr", 0.1532, 0.7524, 0.6422], ["Zr", 0.4553, 0.2752, 0.2089], ["Zr", 0.2034, 0.3754, 0.1314], ["Zr", 0.1515, 0.9175, 0.9052], ["O", 0.7808, 0.6966, 0.9372], ["O", 0.6148, 0.38, 0.5471], ["O", 0.5937, 0.4993, 0.0377], ["Zr", 0.7642, 0.5439, 0.0379], ["O", 0.7728, 0.4327, 0.8767], ["O", 0.1063, 0.3239, 0.9759], ["O", 0.3934, 0.9506, 0.4163], ["Zr", 0.922, 0.3388, 0.9533], ["Zr", 0.3798, 0.7698, 0.3969], ["N", 0.0381, 0.8402, 0.772], ["Zr", 0.9363, 0.6936, 0.8353], ["Zr", 0.7881, 0.0385, 0.5308], ["O", 0.0386, 0.778, 0.0153], ["O", 0.4568, 0.5592, 0.8372], ["O", 0.0395, 0.6028, 0.694], ["O", 0.2803, 0.2058, 0.137], ["Zr", 0.5086, 0.5864, 0.1888], ["Zr", 0.9237, 0.924, 0.109], ["O", 0.8769, 0.2761, 0.3931], ["O", 0.8163, 0.5074, 0.3825], ["Zr", 0.6908, 0.3335, 0.3859], ["Zr", 0.9927, 0.1456, 0.3146], ["Er", 0.1572, 0.493, 0.8307], ["O", 0.2794, 0.8465, 0.0384], ["O", 0.0669, 0.296, 0.2338], ["O", 0.4422, 0.0589, 0.2068], ["Zr", 0.8905, 0.0389, 0.8032], ["Zr", 0.4789, 0.3928, 0.9307], ["O", 0.2693, 0.6415, 0.7467], ["Zr", 0.8996, 0.5949, 0.5368], ["O", 0.6624, 0.9283, 0.4316], ["N", 0.6279, 0.2003, 0.2643], ["Zr", 0.1695, 0.6999, 0.1314], ["O", 0.1756, 0.9032, 0.5318], ["O", 0.3003, 0.1703, 0.6736], ["O", 0.0934, 0.0013, 0.0711], ["O", 0.5357, 0.2534, 0.0396], ["Zr", 0.9525, 0.4366, 0.2776], ["Zr", 0.4117, 0.5818, 0.6365], ["O", 0.0668, 0.0789, 0.8321], ["O", 0.772, 0.93, 0.6824], ["N", 0.8593, 0.3988, 0.1151], ["O", 0.8344, 0.1792, 0.9129], ["O", 0.0948, 0.1996, 0.4802], ["Zr", 0.0582, 0.8708, 0.3876], ["O", 0.2978, 0.3745, 0.3096], ["O", 0.7204, 0.9163, 0.167], ["Zr", 0.21, 0.2047, 0.8255], ["Zr", 0.7292, 0.7882, 0.3068], ["O", 0.9813, 0.5329, 0.9225], ["O", 0.519, 0.0811, 0.685], ["O", 0.8514, 0.4259, 0.6177], ["O", 0.888, 0.0961, 0.1673], ["N", 0.1069, 0.5393, 0.2221], ["O", 0.4258, 0.1922, 0.4398], ["O", 0.2417, 0.6049, 0.9898], ["O", 0.5638, 0.3289, 0.7726], ["O", 0.3741, 0.4125, 0.5995], ["Zr", 0.6574, 0.7706, 0.6311], ["O", 0.8849, 0.1537, 0.6497], ["Zr", 0.267, 0.0195, 0.1538], ["Er", 0.646, 0.8307, 0.9937], ["O", 0.6012, 0.5942, 0.661], ["Zr", 0.4842, 0.2542, 0.6107], ["N", 0.2814, 0.6473, 0.5046], ["Zr", 0.6951, 0.4492, 0.7099], ["O", 0.0482, 0.4602, 0.4656], ["O", 0.0275, 0.7222, 0.4917], ["O", 0.1564, 0.0443, 0.3072], ["Zr", 0.542, 0.0594, 0.37], ["O", 0.573, 0.0131, 0.9559], ["O", 0.4897, 0.7167, 0.0482], ["Zr", 0.2181, 0.5136, 0.3844], ["O", 0.7077, 0.6538, 0.1778], ["O", 0.0799, 0.3246, 0.7364], ["O", 0.2997, 0.8632, 0.7957], ["O", 0.3851, 0.4302, 0.1021], ["O", 0.298, 0.067, 0.9204], ["O", 0.8106, 0.6587, 0.6972], ["O", 0.9269, 0.803, 0.2527], ["Er", 0.6918, 0.1282, 0.0784], ["O", 0.5574, 0.4312, 0.2873], ["O", 0.3371, 0.629, 0.2594], ["Zr", 0.377, 0.7132, 0.9026], ["O", 0.2048, 0.8216, 0.2719], ["O", 0.4908, 0.755, 0.5556], ["N", 0.9255, 0.9984, 0.4181], ["Zr", 0.9901, 0.302, 0.5795], ["O", 0.5379, 0.8177, 0.8109], ["O", 0.3105, 0.3524, 0.8676], ["Zr", 0.4531, 0.993, 0.8216], ["O", 0.8354, 0.9352, 0.948]]}, "structure_after_r2scan": {"lattice_angstrom": [[11.052, -0.218, -0.067], [-0.218, 10.951, -0.032], [-0.067, -0.032, 10.879]], "sites_fractional": [["Er", 0.2598, 0.0865, 0.4853], ["O", 0.7763, 0.7102, 0.4697], ["O", 0.5505, 0.7422, 0.3113], ["O", 0.6823, 0.1502, 0.4864], ["Zr", 0.1552, 0.7627, 0.6466], ["Zr", 0.4571, 0.2754, 0.211], ["Zr", 0.212, 0.3998, 0.1285], ["Zr", 0.1414, 0.9237, 0.8986], ["O", 0.7643, 0.6938, 0.9254], ["O", 0.618, 0.363, 0.5503], ["O", 0.6024, 0.506, 0.0375], ["Zr", 0.7753, 0.5452, 0.0372], ["O", 0.7697, 0.4225, 0.8762], ["O", 0.1002, 0.3388, 0.9755], ["O", 0.3972, 0.9502, 0.4267], ["Zr", 0.9147, 0.3309, 0.9561], ["Zr", 0.3802, 0.7672, 0.4023], ["N", 0.0194, 0.8595, 0.7606], ["Zr", 0.9265, 0.706, 0.8344], ["Zr", 0.8039, 0.0266, 0.5133], ["O", 0.0339, 0.7804, 0.9899], ["O", 0.4498, 0.5704, 0.8483], ["O", 0.0364, 0.6134, 0.7032], ["O", 0.2827, 0.2194, 0.1169], ["Zr", 0.522, 0.5818, 0.1981], ["Zr", 0.9185, 0.9279, 0.1067], ["O", 0.8884, 0.2632, 0.3875], ["O", 0.8282, 0.4922, 0.3838], ["Zr", 0.701, 0.3253, 0.3876], ["Zr", 0.0033, 0.142, 0.3], ["Er", 0.1389, 0.5022, 0.8411], ["O", 0.268, 0.8456, 0.0347], ["O", 0.0735, 0.2934, 0.221], ["O", 0.429, 0.0695, 0.2204], ["Zr", 0.891, 0.0286, 0.796], ["Zr", 0.4783, 0.4048, 0.9358], ["O", 0.2604, 0.6462, 0.764], ["Zr", 0.9109, 0.5848, 0.5357], ["O", 0.6606, 0.915, 0.4421], ["N", 0.6281, 0.1945, 0.2623], ["Zr", 0.1396, 0.706, 0.1354], ["O", 0.171, 0.9147, 0.5322], ["O", 0.2844, 0.1896, 0.6691], ["O", 0.0891, 0.0018, 0.0747], ["O", 0.5356, 0.2591, 0.0385], ["Zr", 0.9638, 0.428, 0.2767], ["Zr", 0.4073, 0.598, 0.6529], ["O", 0.0622, 0.089, 0.8438], ["O", 0.7708, 0.9185, 0.6714], ["N", 0.8546, 0.3911, 0.1186], ["O", 0.8277, 0.1718, 0.9055], ["O", 0.0969, 0.1911, 0.4727], ["Zr", 0.0696, 0.8642, 0.3789], ["O", 0.2998, 0.3609, 0.3087], ["O", 0.7286, 0.9082, 0.1614], ["Zr", 0.2034, 0.2184, 0.8301], ["Zr", 0.7266, 0.7904, 0.3059], ["O", 0.9646, 0.5438, 0.9323], ["O", 0.501, 0.0989, 0.6949], ["O", 0.856, 0.4123, 0.6162], ["O", 0.8865, 0.1045, 0.1515], ["N", 0.1171, 0.5366, 0.2329], ["O", 0.4361, 0.1933, 0.4494], ["O", 0.2264, 0.5918, 0.0111], ["O", 0.5493, 0.3495, 0.7717], ["O", 0.3616, 0.4349, 0.5723], ["Zr", 0.6705, 0.7596, 0.6078], ["O", 0.9001, 0.1362, 0.6386], ["Zr", 0.2689, 0.0403, 0.1353], ["Er", 0.6388, 0.8288, 0.9882], ["O", 0.595, 0.5893, 0.6608], ["Zr", 0.462, 0.2698, 0.6214], ["N", 0.2734, 0.6624, 0.522], ["Zr", 0.7004, 0.4511, 0.7053], ["O", 0.0582, 0.4551, 0.4736], ["O", 0.0267, 0.7248, 0.4914], ["O", 0.1651, 0.0402, 0.3022], ["Zr", 0.5446, 0.0596, 0.3808], ["O", 0.5726, 0.0138, 0.962], ["O", 0.4868, 0.7167, 0.0628], ["Zr", 0.2432, 0.4982, 0.411], ["O", 0.721, 0.6465, 0.1869], ["O", 0.08, 0.3315, 0.736], ["O", 0.2785, 0.8734, 0.7839], ["O", 0.3972, 0.4419, 0.1105], ["O", 0.2953, 0.0716, 0.9227], ["O", 0.808, 0.6411, 0.6872], ["O", 0.9765, 0.7835, 0.2195], ["Er", 0.6899, 0.1381, 0.0739], ["O", 0.5692, 0.4246, 0.2923], ["O", 0.365, 0.601, 0.3024], ["Zr", 0.3645, 0.7172, 0.9222], ["O", 0.2185, 0.7988, 0.2812], ["O", 0.4926, 0.7531, 0.5621], ["N", 0.9179, 0.9735, 0.3754], ["Zr", 0.9957, 0.2951, 0.5745], ["O", 0.5055, 0.8209, 0.8321], ["O", 0.304, 0.3678, 0.8738], ["Zr", 0.4438, 0.9974, 0.8285], ["O", 0.8342, 0.9242, 0.9412]]}, "run_times": ["r²SCAN and HSE06 on the channel's crystal in our DFT code (4 atoms): 11 s on 16 vCPUs (Intel Xeon).", "melt, quench and vibrations of the glass with PET-MAD, 6 runs (100 atoms): 1,784 to 2,529 s each on 4 vCPUs (AMD EPYC).", "r²SCAN relaxation of the glass in our DFT code, 6 runs (100 atoms): 247 to 504 s each on 16 vCPUs (AMD EPYC, Intel Xeon).", "levels of the glass in our DFT code, once with HSE06 and twice with dielectric-dependent PBE0, 6 runs (100 atoms): 262 to 524 s each on 16 vCPUs (AMD EPYC, Intel Xeon).", "melt and quench of the insulator on the channel with PET-MAD, 10 runs (285 atoms): 792 to 3,002 s each on 16 vCPUs (AMD EPYC, Intel Xeon).", "r²SCAN relaxation of the stack in our DFT code, 10 runs (375 atoms): 328 to 836 s each on 16 vCPUs (AMD EPYC, Intel Xeon)."]}